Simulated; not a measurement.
{"formula": "YIrF6", "space_group": "R-3", "property": "point defect", "of": {"defect": "Cr on Ir's site"}, "method": {"name": "r²SCAN supercell at one k-point, searched from several starting structures in PBEsol, corrected for its size, and set against HSE06's band edges", "program": "VASP 6.6.1, with our DFT code for the band edges and the permittivity, and pydefect 0.10.1 for the correction", "known_error": "Twenty-nine levels of Ti to Cu, nearly all in tetrahedral semiconductors, were 0.2 eV from measured ones on average, but both in gaps of over 3.5 eV were 0.8 too high; formation energies were 0.5 eV off for Schottky and Frenkel pairs, nearly all in halides, and a like calculation of neutral oxygen vacancies was 0.8 eV off."}, "notes": ["Charges from +3 to −3 were calculated, in a supercell of 48 atoms whose images lie 9.5 Å apart. There, at one mean-value k-point, away from Γ, VASP relaxed 37 defect structures with PBEsol, and then, with r²SCAN, the best at each charge that the defect held. A relaxation stops, often at its first step in the second functional, once it is predicted to gain under 4 meV more in the first or 8 meV in the second, and that gain is counted. One that runs out of steps may have up to 50 meV left. The size correction (after Kumagai and Oba) uses a static permittivity of 5.2 to 5.7 by axis.", "The band edges are HSE06's, by our DFT code, 4.5 eV apart. Aligned by the mean electrostatic potential, HSE06's valence-band top lies 1.02 eV below r²SCAN's, and its conduction-band bottom 0.69 eV above r²SCAN's, whose gap is 2.79 eV with the supercell's settings. These values leave out spin–orbit coupling, which narrows the ground state's gap by 0.36 eV. Unless it is said below, a deep level stays put while those edges move, so its depth changes by that edge's shift.", "Only the nearest neighbours are listed, so longer bonds may be left out.", "The remaining notes are on the crystal's structure and ground state.", "In our tests on compounds of Rh, Ir, Pd, Pt or Au with oxygen or a halogen, the gap in r²SCAN was typically 30 to 50% narrower than HSE06's, which may itself be too wide.", "With spin–orbit coupling a gap in r²SCAN is usually too narrow, so it needn't be nearer the real one than the gap without."], "caution": "Some of these results are doubtful; see the notes after them.", "structure": {"cell": {"a": 5.279, "c": 14.838}, "sites": [["Y", "3a", 0, 0, 0], ["Ir", "3b", 0, 0, 0.5], ["F", "18f", 0.0193, 0.3719, 0.2474]], "relaxed_in": "r²SCAN", "starting_structure": "a calculated one from the Alexandria database"}, "values": {"stable_charges": null, "transition_levels": null, "formation_energy_with_fermi_level_at_valence_band_top_eV": null, "formation_energy_with_fermi_level_in_mid_gap_eV": null}, "ground_state": {"method": "r²SCAN", "program": "our DFT code", "energy_above_hull_meV_per_atom": 73, "magnetic_order": "none"}, "notes_on_the_results": {"notes": ["The defect's levels aren't settled, since at a charge of +3 and +1 a run didn't finish or didn't settle, and at a charge of −2 the whole cell rearranged. Started from the same rearrangement, the perfect supercell gains nothing that matters in PBEsol, so the rearrangement is the defect's own, and reaches too far for this cell.", "The study goes on without counting those runs of the defect, so none of the numbers below is settled. That leaves no calculated state at a charge of +3 and +1, though one there may be stable. It may lie far lower, so any formation energy below may be far too high, and any charge beyond those that were calculated is a guess. As the Fermi level rises through the gap, the defect's charge goes from 0 to −3. (0/−3) lies 3.71 eV above the valence-band top and 0.79 eV below the conduction-band bottom. It takes more than one electron at once (negative U), and there the charge −1 lies 0.83 eV higher and −2 lies 0.27 eV higher.", "At a charge of 0, with three unpaired electrons and 97% of the atoms' spin on one Cr, it has 6 F at 1.91 Å, where Ir had 6 F at 2.01 Å. At a charge of −3, with two unpaired electrons and 55% of the atoms' spin on one Cr, it has 6 F at 1.94 to 2.04 Å, where Ir had 6 F at 2.01 Å.", "Formation energy, not settled: −0.38 eV with the Fermi level in mid-gap (−0.38 eV at the valence-band top and −2.76 eV at the conduction-band bottom), under the conditions of growth that favour the defect most, with chemical potentials, counted from the elements at 0 K, of −6.24 eV for Cr and 0.00 eV for Ir, in equilibrium with elemental Ir, solid YF₃ from the Materials Project, solid YIrF₇ (structure by analogy) and solid CrF₃ from the Materials Project. Where the energy is below zero, the defect would form until it had moved the Fermi level. These energies put the crystal 73 meV per atom above its competing phases of other formulas, so it is taken as level with them, which narrows the chemical potentials' range or fixes them.", "At a charge of −3 the defect can capture a hole from the valence-band top, which frees 3.43 eV. Its luminescence isn't settled, since with the atoms held the charge of −2 came out below its relaxed state, so these numbers are only for information. The relaxation is −0.14 eV within the cell, and 0.00 eV with the correction for its size, which would put the emission's peak at 3.43 eV. This capture is at the level (−2/−3), 3.43 eV above the valence-band top and 1.07 eV below the conduction-band bottom. That isn't among the levels above, since the state at a charge of −2 misses being stable by 0.27 eV where it comes nearest. In that state, with one unpaired electron and 57% of the atoms' spin on one Cr, it has 6 F at 1.91 Å, where Ir had 6 F at 2.01 Å.", "At a charge of +3, +1, −1, −2 and −3 at least one starting structure didn't settle, or rearranged the whole cell, and is left out. Where Cr has a partly filled d or f shell, its levels are less sure, since r²SCAN misplaces such a shell. The spin isn't settled, since with four unpaired electrons the charge of −3 lies only about 0.13 eV higher than with two.", "These further numbers aren't settled. Another state at a charge of −2 isn't counted, since the whole cell rearranged. If it is counted, then by r²SCAN's own states, at 0, −1, −2 and −3, (0/−2) lies 1.16 eV below the conduction-band bottom, and (−2/−3) lies 0.05 eV below the conduction-band bottom."]}, "run_times": {"this_property": ["Our DFT code, r²SCAN single point (8 atoms, 98 k-points): 5 s on 4 vCPUs (AMD EPYC).", "Our DFT code, HSE06 single point with band energies (8 atoms, 98 k-points, bands at 3 k-points): 31 s on 16 vCPUs (AMD EPYC).", "Our DFT code, r²SCAN single point with band energies (8 atoms, 196 k-points, bands at 4 k-points): 7 s on 4 vCPUs (AMD EPYC).", "Our DFT code, r²SCAN DFPT Γ-point phonons, permittivity and Born charges with their ground state (8 atoms, 5×5×5 k-mesh, further k-points of its own for the field's response): 17 s on 16 vCPUs (AMD EPYC).", "pydefect, finite-size charge corrections, 27 runs: 2 to 3 s each on 4 vCPUs, summing to 55 s.", "Its runs, timed or not, include those on the perfect crystal, and any on an element, but not those behind its hull of competing phases."]}}